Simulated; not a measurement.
{"formula": "KBr2F8", "space_group": "C2/m", "property": "magnetic ground state among collinear orders", "method": {"name": "r²SCAN+rVV10", "program": "dft", "known_error": "On insulators without a U in our tests, it told rightly whether a magnet has a net moment or is an antiferromagnet in 124 of 135, missed measured ordered moments by 0.4 μB on average, and gave an order to 9 of 22 that really have none."}, "notes": ["The moments are spins alone, and a site's is that within a sphere whose radius is about 0.4 of its atom's shortest bond.", "A label such as F1 counts that element's sites, in the structure's order."], "caution": "Some of these results are doubtful; see the notes after them.", "structure": {"cell": {"a": 8.178, "b": 8.044, "c": 6.475, "beta": 117.98}, "sites": [["K", "2a", 0, 0, 0], ["Br", "4i", 0.3965, 0, 0.7261], ["F", "4i", 0.1758, 0, 0.74], ["F", "4i", 0.3682, 0, 0.2586], ["F", "8j", 0.098, 0.2688, 0.2615]], "relaxed_in": "r²SCAN+rVV10", "starting_structure": "a calculated one from the Alexandria database"}, "values": {"magnetic_order": "antiferromagnetic", "kind_of_order_is_decided_in_this_method": true, "net_moment_μB_per_formula_unit": 0.0, "site_moments_μB": {"Br": [0.11, -0.11], "F1": [0.04, -0.04], "F2": [0.03, -0.03], "F3": [0.04, -0.04]}, "list_of_orders": [{"order": "the ground state's order", "energy_meV_per_magnetic_atom": -13.0}, {"order": "parallel spins", "energy_meV_per_magnetic_atom": 0}, {"order": "no moments", "energy_meV_per_magnetic_atom": 17.5}]}, "ground_state": {"method": "r²SCAN+rVV10", "program": "dft", "energy_above_hull_meV_per_atom": 56}, "notes_on_the_results": {"notes": ["By their coarse meshes of k-points, the list's energies can be several meV off.", "Another structure of this formula, one from Alexandria in space group P-1, lies 5 meV per atom below the crystal.", "Spins are parallel out to 3.13 Å, and opposed in all of the Br–Br pairs at 4.01 Å and in all at 4.89 Å. The spins form (001) layers 2.6 to 3.1 Å apart, two up and two down.", "This is the lowest state found from ten collinear starts. The list's distances and energies, per Br, are from rougher runs with fewer k-points, on the structure relaxed from parallel spins. With the two compared states relaxed and with the full k-points, this state lies 15.7 meV per Br below parallel spins. In the list, the state at +17.5 is a metal.", "In r²SCAN+rVV10, a gap as narrow as this crystal's is often half the real one, or less."]}}